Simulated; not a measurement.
{"formula": "Pr2H2Br3Cl", "space_group": "P3m1", "property": "band gap", "method": {"name": "HSE06, without phonons or spin–orbit coupling", "program": "our DFT code"}, "notes": ["HSE06's band edges were sought on its k-mesh, at points where the ground state's bands lie at or near their edges, and where its own levels pointed to a narrower gap. So a place that symmetry doesn't fix is usually taken from those bands, and is only rough.", "Real 4f levels can lie within the gap, and absorb light below it.", "Coordinates of k are in the reciprocal axes of the conventional cell.", "The remaining notes are on the crystal's structure and ground state.", "Pr is calculated as trivalent, with its 4f electrons held in the core, so their moment and levels are left out. Its PAW file is pslibrary's, regenerated with an added f projector that was set by agreement with VASP."], "values": {"band_gap_eV": 4.73, "gap_type": "indirect", "valence_top_at": "Γ", "conduction_bottom_at": "near k = (0.13, 0, 0)", "least_direct_gap_eV": 4.78, "least_direct_gap_at": "Γ"}, "structure": {"cell": {"a": 4.003, "c": 13.745}, "sites": [["Pr", "1a", 0, 0, 0], ["Pr", "1a", 0, 0, 0.4879], ["H", "1b", "1/3", "2/3", 0.4892], ["H", "1c", "2/3", "1/3", 1], ["Br", "1b", "1/3", "2/3", 0.1428], ["Br", "1b", "1/3", "2/3", 0.8572], ["Br", "1c", "2/3", "1/3", 0.6313], ["Cl", "1c", "2/3", "1/3", 0.3599]], "relaxed_in": "r²SCAN+rVV10", "starting_structure": "a calculated one from the Open Quantum Materials Database"}, "ground_state": {"method": "r²SCAN+rVV10", "program": "our DFT code", "energy_above_hull_meV_per_atom": 1, "band_gap_eV": 4.17, "magnetic_order_without_4f_moments": "none"}, "notes_on_the_results": {"notes": ["At their nearest, the two edges' k-points lie 0.24 Å⁻¹ apart."], "on_the_method": {"known_error": "In our tests on ten ionic halides to which it gave 4 to 6 eV, HSE06 was 1.1 to 2.6 eV narrower than the measured band gap."}}, "run_times": {"this_property": ["Our DFT code, HSE06 single point with band energies (8 atoms, 36 k-points, bands at 2 k-points): 47 s on 16 vCPUs (Intel Xeon)."]}}